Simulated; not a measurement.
{"formula": "Cs3TlAu6S5", "space_group": "P31m", "property": "band gap", "method": {"name": "HSE06, without phonons or spin–orbit coupling, but for the values that name the coupling", "program": "dft", "known_error": "In our tests on 150 semiconductors to which it gave 1 to 4 eV, HSE06 missed the measured gap by 0.3 eV on average, and was up to about 1 eV too narrow in ionic ones."}, "notes": ["HSE06's band edges were sought on its k-mesh, at points where the ground state's bands lie at or near their edges, and where its own levels pointed to a narrower gap. So a place that symmetry doesn't fix is usually taken from those bands, and is only rough.", "The change that spin–orbit coupling makes to the gap is from HSE06 made self-consistent with it.", "In our tests on 16 gaps under 4 eV, HSE06 with the coupling was 0.2 eV narrower than measured on average, and it can be 1 eV narrower in an ionic crystal.", "Coordinates of k are in the reciprocal axes of the conventional cell."], "structure": {"cell": {"a": 10.064, "c": 5.349}, "sites": [["Cs", "3c", 0.3855, 0, 0], ["Tl", "1a", 0, 0, 0.4148], ["Au", "6d", 0.1702, 0.7191, 0.5159], ["S", "2b", "1/3", "2/3", 0.2861], ["S", "3c", 0.7597, 0, 0.7493]], "relaxed_in": "r²SCAN+rVV10", "starting_structure": "a calculated one, made by putting other elements into a structure from the Materials Project or the Crystallography Open Database and relaxing it with the learned potential PET-OMat"}, "values": {"band_gap_eV": 2.99, "gap_type": "indirect", "valence_top_at": "near k = (0.33, 0.25, 0.42)", "conduction_bottom_at": "near k = (0.65, −0.32, 0.06)", "least_direct_gap_eV": 3.14, "least_direct_gap_at": "near k = (0.65, −0.32, 0.06)", "band_gap_with_spin_orbit_eV": 2.91, "least_direct_gap_with_spin_orbit_eV": 3.06}, "ground_state": {"method": "r²SCAN+rVV10", "program": "dft", "energy_above_hull_meV_per_atom": 19, "band_gap_eV": 2.49, "band_gap_with_spin_orbit_eV": 2.4, "magnetic_order": "none"}, "run_times": {"this_property": ["HSE06 single point with band energies, 2 runs (15 atoms, bands at 2 k-points): 21 s (12 k-points) and 87 s (24 k-points) on 16 vCPUs.", "HSE06+SOC single point with band energies (15 atoms, 12 k-points, bands at 2 k-points): 7.1 min on 32 vCPUs (Intel Xeon).", "Together these used 4.3 vCPU-hours."]}}